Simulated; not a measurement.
{"formula": "SnTaO3", "space_group": "C2", "property": "quasiparticle band gap", "method": {"name": "G₀W₀ from HSE06, without phonons or spin–orbit coupling", "program": "dft", "known_error": "In our tests on 47 oxides of early transition metals, G₀W₀ from r²SCAN was nearly always too wide: by 0.3 eV on average against ten band gaps, and by 1.2 against 37 edges of absorption, and a start from HSE06 adds about 0.25 eV."}, "caution": "The crystal's structure or ground state is in some doubt; see the notes after the results.", "values": {"band_gap_eV": null}, "structure": {"cell": {"a": 5.303, "b": 9.185, "c": 7.049, "beta": 103.35}, "sites": [["Sn", "2a", 0, 0, 0], ["Sn", "2a", 0, 0.3326, 0], ["Ta", "2b", 0, 0.1632, 0.5], ["Ta", "2b", 0, 0.5016, 0.5], ["O", "4c", 0.0486, 0.3298, 0.3336], ["O", "4c", 0.1436, 0.0267, 0.3299], ["O", "4c", 0.1517, 0.6284, 0.3395]], "relaxed_in": "r²SCAN", "starting_structure": "a calculated one from the Alexandria database"}, "ground_state": {"method": "r²SCAN", "program": "dft", "energy_above_hull_meV_per_atom": 108, "band_gap_eV": 0.0, "band_gap_with_spin_orbit_eV": 0.0, "magnetic_order": "none"}, "notes_on_the_results": {"notes": ["G₀W₀ gives no result, since HSE06 leaves this crystal with no gap, or one under 0.1 eV, and so would screen it as a metal. It counts as no value, but on 45 k-points and with nothing extrapolated, the gap was 0.10 eV at the start and 0.20 in G₀W₀.", "The remaining notes are on the crystal's structure and ground state.", "The ground state's bands, in r²SCAN, touch or overlap only slightly, and that functional can close a real gap."]}, "run_times": {"this_property": ["G₀W₀@HSE06 quasiparticle energies with their ground state (10 atoms, 45 k-points, 424 bands, 100 eV screening cutoff): 43 s on 16 vCPUs (Intel Xeon)."]}}